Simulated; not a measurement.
{"material": "Pnma Ru₄Si₃(001) on P6₃/mmc Ti₂AlC(0001)", "family": "joints between two conductors", "design": {"substrate": "Ti2AlC", "film": "Ru4Si3", "fit": 1}, "method": "One abrupt interface between two stoichiometric slabs in vacuum, at 0 K, with the film strained to the substrate. Indices are on the axes of each space group's standard setting. Each crystal was relaxed beforehand in r²SCAN+rVV10 in VASP. The learned potential PET-MAD ranked its faces and endings, and with D3 chose the arrangement, and but for magnetic metals and some other magnets set the film's thinning and inner displacements and each slab's far face, which DFT holds as they are. r²SCAN+rVV10 in our DFT code (PAW, 480 eV, dipole correction) relaxed up to 6 Å on each side of the interface, and the same atoms of each slab alone, for up to three pairs of endings. The values are those of the pair with the highest work of separation less the cost of its two cuts, which is the potential's less what the bare slabs gain in DFT.", "check_against_measurements": {"summary": "The works were compared with published values for 30 pairs. The 6 pairs of solid elements, whose values rest on estimated surface energies, were 0.27 J/m² off (root mean square), but the 24 of a metal on a carbide, nitride or boride, mostly measured as liquid drops and then raised by 28% (the median by which the solid metals' calculated surface energies exceed their liquids' measured surface tensions), were 1.3 J/m² too high on average, and their differences hardly beat predicting none (1.15 against 1.26 J/m²). The work functions of 41 faces, nearly all of elements, were 0.31 eV off, and 0.11 eV too low on average. Works between other compounds, and the distance, are unchecked. About a fifth of the library was added after this comparison: most of its magnets, ordered alloys and semimetals, every crystal of over 24 atoms, and those with Pr, Nd or a noble gas.", "properties": {"work of separation": {"bar": "missed, with an error in a change of 1.18 J/m², against a bar of 0.45 and 1.44 for predicting no change", "least_change_taken_as_resolved": "1.45 J/m²"}, "contact potential": {"bar": "missed, with an error in a change of 0.41 eV, against a bar of 0.30 and 0.82 for predicting no change", "least_change_taken_as_resolved": "0.45 eV"}}}, "warnings": ["Only those faces of Ru₄Si₃ that have small cells were tried, so it may have one of lower energy.", "Nothing tests how far the two crystals would react in time, or whether this interface could be grown. Other faces, endings or oxygen contents can give very different values."], "substrate": {"formula": "Ti2AlC", "space_group": "P6_3/mmc", "lattice_lengths_A": [3.052, 3.052, 13.682], "face": "(0001)", "cells_in_the_ending": 1, "outer_planes_before_relaxing": "Ti, C at 1.1 Å, Ti at 2.3 Å", "on_the_relaxed_bare_face": "each element's outermost atom lies at a depth of 0.0 Å for Ti, 1.1 Å for C and 4.6 Å for Al", "bare_work_function_eV": 4.82}, "film": {"formula": "Ru4Si3", "space_group": "Pnma", "lattice_lengths_A": [5.172, 4.007, 17.111], "face": "(001)", "cells_in_the_ending": 1, "outer_planes_before_relaxing": "RuSi, Ru at 1.0 Å, Si at 1.5 Å, Ru at 2.3 Å", "on_the_relaxed_bare_face": "each element's outermost atom lies at a depth of 0.0 Å for Si and 0.1 Å for Ru", "note": "The lattice lengths are the unstrained crystal's, and the bare levels the strained film's.", "bare_work_function_eV": 4.59}, "fit": "3 cells of Ru₄Si₃(001) on 8 of Ti₂AlC(0001), with [100] along [1-100], in 64.5 Å² and 148 atoms; the film is strained by +2.2% and +1.6% in the plane and −1.7% along its normal", "values": {"work_of_separation_J_per_m2": 4.93, "shortest_distance_across_A": 2.46, "contact_potential_eV": -0.23}, "standard_errors": {"work_of_separation_J_per_m2": 0.04, "contact_potential_eV": 0.01}, "definitions": {"work_of_separation_J_per_m2": "The energy to part the interface into two relaxed slabs, with the film still strained.", "shortest_distance_across_A": "The shortest distance between an atom of the substrate and one of the film.", "contact_potential_eV": "The film's work function less the substrate's, on the bare faces that join.", "standard_errors": "Rough allowances for tied endings, a field in a slab, charge in r²SCAN's bands or a semimetal's gap on the k-mesh. They aren't statistical, and leave out the method's own error."}, "search": ["the learned potential PET-MAD, with D3's dispersion, relaxed 96 placings of 6 pairs of endings, and has a work of separation of 5.37 J/m² for this one", "Ti₂AlC ends, before relaxing and in one cell of its face, in Ti, C at 1.1 Å, Ti at 2.3 Å", "Ru₄Si₃ ends, before relaxing and in one cell of its face, in RuSi, Ru at 1.0 Å, Si at 1.5 Å, Ru at 2.3 Å"], "other_endings": ["in the same DFT with Ru₄Si₃ ending in RuSi, RuSi at 1.1 Å, RuSi at 2.4 Å, which ranks 0.08 J/m² behind: contact potential −0.20 eV and work of separation 4.85 J/m², with a bare work function of 4.62 eV for Ru₄Si₃ and Ru–Ti nearest across (its joined cell's furthest atom, of Si, moved 0.23 Å)", "in the same DFT with Ru₄Si₃ ending in RuSi, RuSi at 1.3 Å, RuSi at 2.4 Å, which ranks 0.22 J/m² behind: contact potential −0.17 eV and work of separation 4.67 J/m², with a bare work function of 4.65 eV for Ru₄Si₃ and Ru–Ti nearest across (its joined cell's furthest atom, of Si, moved 0.32 Å)", "another pair of endings ties with the first, in this ranking or in the potential's alone, so its values could have come first"], "bonding": "shortest distance across 2.46 Å (Ru–Ti, the film's atom first); contacts within 1.17 times their covalent radii and 0.7 Å of both atoms' shortest: Ru–Ti 20.1 per nm² at 2.46–3.44 Å, Si–Ti 13.9 per nm² at 2.50–2.83 Å", "structure": {"cell_A": [[0.0, 5.286, 0.0], [-12.208, 0.0, 0.0], [0.0, 0.0, 43.2]], "symbols": "Al Ti C Ti Al Ti C Ti Al Ti C Ti Al Ti C Ti Al Ti C Ti Al Ti C Ti Al Ti C Ti Al Ti C Ti Al Ti C Ti Al Ti C Ti Al Ti C Ti Al Ti C Ti Al Ti C Ti Al Ti C Ti Al Ti C Ti Al Ti C Ti Si Ru Ru Si Si Ru Ru Si Ru Ru Si Ru Ru Si Si Ru Ru Si Si Ru Ru Si Ru Ru Si Ru Ru Si Si Ru Ru Si Si Ru Ru Si Ru Ru Si Ru Ru Si Si Ru Ru Si Si Ru Ru Si Ru Ru Si Ru Ru Si Si Ru Ru Si Si Ru Ru Si Ru Ru Si Ru Ru Si Si Ru Ru Si Si Ru Ru Si Ru Ru Si Ru Ru Si", "substrate_atoms": 64, "positions_from_the_learned_potential_A": [[-9.15, 1.76, 7.26], [-7.63, 0.88, 9.5], [-9.15, 5.29, 10.66], [-9.15, 1.76, 11.81], [-7.63, 0.88, 14.05], [-9.16, 1.76, 16.33], [-9.14, 5.25, 17.46], [-7.62, 0.86, 18.62], [-10.68, 4.4, 7.26], [-9.15, 3.52, 9.5], [-10.68, 2.64, 10.66], [-10.68, 4.4, 11.81], [-9.16, 3.52, 14.05], [-10.68, 4.38, 16.33], [-10.68, 2.64, 17.47], [-9.16, 3.51, 18.72], [-6.1, 1.76, 7.26], [-4.58, 0.88, 9.5], [-6.1, 5.29, 10.66], [-6.1, 1.76, 11.81], [-4.58, 0.88, 14.05], [-6.1, 1.76, 16.3], [-6.1, 0.02, 17.4], [-4.58, 0.89, 18.72], [-7.62, 4.4, 7.26], [-6.1, 3.52, 9.5], [-7.63, 2.64, 10.66], [-7.63, 4.4, 11.81], [-6.1, 3.52, 14.05], [-7.64, 4.4, 16.3], [-7.64, 2.64, 17.45], [-6.11, 3.55, 18.53], [-3.05, 1.76, 7.26], [-1.52, 0.88, 9.5], [-3.05, 5.29, 10.66], [-3.05, 1.76, 11.81], [-1.53, 0.88, 14.05], [-3.05, 1.76, 16.3], [-3.06, 0.02, 17.4], [-1.53, 0.86, 18.62], [-4.57, 4.4, 7.26], [-3.05, 3.52, 9.5], [-4.58, 2.64, 10.66], [-4.58, 4.4, 11.81], [-3.05, 3.52, 14.05], [-4.58, 4.42, 16.29], [-4.58, 2.63, 17.43], [-3.04, 3.55, 18.53], [-12.2, 1.76, 7.26], [-10.68, 0.88, 9.5], [-12.21, 5.29, 10.66], [-12.21, 1.76, 11.81], [-10.68, 0.88, 14.05], [-12.2, 1.76, 16.33], [-0.01, 5.25, 17.46], [-10.68, 0.81, 18.57], [-1.52, 4.4, 7.26], [-12.21, 3.52, 9.5], [-1.52, 2.64, 10.66], [-1.52, 4.4, 11.81], [0.0, 3.52, 14.05], [-1.51, 4.4, 16.3], [-1.51, 2.64, 17.45], [-12.2, 3.51, 18.72], [-0.52, 0.37, 35.94], [-0.52, 3.13, 35.92], [-2.55, 1.21, 34.88], [-2.56, 4.02, 35.01], [-0.52, 2.26, 33.75], [-0.52, 4.82, 33.64], [-2.55, 3.05, 32.71], [-2.55, 0.27, 32.46], [-0.52, 1.37, 31.55], [-0.52, 4.01, 31.07], [-2.56, 2.85, 30.27], [-2.56, 0.41, 29.89], [-0.52, 2.22, 28.9], [-0.52, 4.89, 28.86], [-2.56, 1.41, 27.67], [-2.56, 3.92, 27.64], [-0.52, 0.46, 26.59], [-0.52, 2.98, 26.56], [-2.54, 4.75, 25.4], [-2.57, 2.19, 25.35], [-0.48, 3.94, 24.35], [-0.45, 1.58, 23.86], [-2.36, 0.33, 23.22], [-2.53, 2.93, 22.73], [-0.57, 4.2, 21.85], [-0.55, 1.35, 21.29], [-2.61, 4.72, 20.64], [-2.78, 1.99, 20.61], [-4.59, 0.37, 35.94], [-4.59, 3.13, 35.92], [-6.62, 1.21, 34.88], [-6.63, 4.02, 35.01], [-4.59, 2.26, 33.75], [-4.59, 4.82, 33.64], [-6.62, 3.05, 32.71], [-6.62, 0.27, 32.46], [-4.59, 1.37, 31.55], [-4.59, 4.01, 31.07], [-6.62, 2.85, 30.27], [-6.62, 0.41, 29.89], [-4.59, 2.22, 28.9], [-4.59, 4.89, 28.86], [-6.62, 1.41, 27.67], [-6.62, 3.92, 27.64], [-4.59, 0.46, 26.59], [-4.59, 2.98, 26.56], [-6.64, 4.75, 25.4], [-6.61, 2.18, 25.35], [-4.59, 4.06, 24.28], [-4.59, 1.51, 24.13], [-6.82, 0.33, 23.22], [-6.64, 2.93, 22.73], [-4.59, 3.87, 21.8], [-4.59, 1.01, 21.83], [-6.57, 4.72, 20.63], [-6.39, 1.99, 20.61], [-8.66, 0.37, 35.94], [-8.66, 3.13, 35.92], [-10.69, 1.21, 34.88], [-10.7, 4.02, 35.01], [-8.66, 2.26, 33.75], [-8.66, 4.82, 33.64], [-10.69, 3.05, 32.71], [-10.69, 0.27, 32.46], [-8.66, 1.37, 31.55], [-8.66, 4.01, 31.07], [-10.69, 2.85, 30.27], [-10.69, 0.41, 29.89], [-8.66, 2.22, 28.9], [-8.66, 4.89, 28.86], [-10.69, 1.41, 27.67], [-10.69, 3.92, 27.64], [-8.66, 0.46, 26.59], [-8.66, 2.98, 26.56], [-10.69, 4.81, 25.4], [-10.69, 2.14, 25.37], [-8.7, 3.94, 24.35], [-8.73, 1.58, 23.85], [-10.69, 0.34, 23.17], [-10.69, 2.98, 22.78], [-8.61, 4.2, 21.85], [-8.63, 1.35, 21.27], [-10.7, 4.68, 20.68], [-10.69, 2.24, 20.64]], "relaxed_positions_A": [[-9.15, 1.76, 7.26], [-7.63, 0.88, 9.5], [-9.15, 5.29, 10.66], [-9.15, 1.76, 11.81], [-7.63, 0.88, 14.05], [-9.16, 1.76, 16.34], [-9.15, 5.26, 17.47], [-7.63, 0.87, 18.63], [-10.68, 4.4, 7.26], [-9.15, 3.52, 9.5], [-10.68, 2.64, 10.66], [-10.68, 4.4, 11.81], [-9.16, 3.52, 14.05], [-10.68, 4.37, 16.32], [-10.68, 2.65, 17.49], [-9.17, 3.53, 18.73], [-6.1, 1.76, 7.26], [-4.58, 0.88, 9.5], [-6.1, 5.29, 10.66], [-6.1, 1.76, 11.81], [-4.58, 0.88, 14.05], [-6.1, 1.76, 16.31], [-6.1, 0.02, 17.42], [-4.58, 0.91, 18.75], [-7.62, 4.4, 7.26], [-6.1, 3.52, 9.5], [-7.63, 2.64, 10.66], [-7.63, 4.4, 11.81], [-6.1, 3.52, 14.05], [-7.64, 4.4, 16.31], [-7.65, 2.65, 17.46], [-6.13, 3.56, 18.56], [-3.05, 1.76, 7.26], [-1.52, 0.88, 9.5], [-3.05, 5.29, 10.66], [-3.05, 1.76, 11.81], [-1.53, 0.88, 14.05], [-3.06, 1.76, 16.31], [-3.06, 0.02, 17.42], [-1.53, 0.87, 18.63], [-4.57, 4.4, 7.26], [-3.05, 3.52, 9.5], [-4.58, 2.64, 10.66], [-4.58, 4.4, 11.81], [-3.05, 3.52, 14.05], [-4.58, 4.43, 16.31], [-4.58, 2.65, 17.47], [-3.03, 3.56, 18.56], [-12.2, 1.76, 7.26], [-10.68, 0.88, 9.5], [-12.21, 5.29, 10.66], [-12.21, 1.76, 11.81], [-10.68, 0.88, 14.05], [-12.21, 1.76, 16.34], [-0.01, 5.26, 17.46], [-10.68, 0.8, 18.58], [-1.52, 4.4, 7.26], [-12.21, 3.52, 9.5], [-1.52, 2.64, 10.66], [-1.52, 4.4, 11.81], [0.0, 3.52, 14.05], [-1.51, 4.4, 16.31], [-1.51, 2.65, 17.46], [-12.2, 3.53, 18.73], [-0.51, 0.36, 35.99], [-0.52, 3.12, 35.98], [-2.55, 1.2, 34.94], [-2.55, 4.01, 35.06], [-0.51, 2.25, 33.81], [-0.52, 4.81, 33.7], [-2.55, 3.04, 32.76], [-2.55, 0.26, 32.51], [-0.51, 1.36, 31.61], [-0.51, 4.0, 31.13], [-2.55, 2.84, 30.33], [-2.55, 0.4, 29.95], [-0.52, 2.21, 28.96], [-0.52, 4.88, 28.92], [-2.55, 1.4, 27.73], [-2.55, 3.91, 27.69], [-0.52, 0.45, 26.65], [-0.52, 2.97, 26.61], [-2.54, 4.75, 25.45], [-2.58, 2.17, 25.41], [-0.49, 3.94, 24.4], [-0.45, 1.59, 23.86], [-2.4, 0.34, 23.27], [-2.52, 2.94, 22.74], [-0.54, 4.24, 21.91], [-0.54, 1.33, 21.31], [-2.6, 4.74, 20.67], [-2.75, 1.98, 20.61], [-4.58, 0.36, 35.99], [-4.59, 3.12, 35.98], [-6.62, 1.2, 34.94], [-6.62, 4.01, 35.06], [-4.58, 2.25, 33.81], [-4.58, 4.81, 33.7], [-6.62, 3.04, 32.76], [-6.62, 0.26, 32.51], [-4.58, 1.36, 31.61], [-4.58, 4.0, 31.13], [-6.62, 2.84, 30.33], [-6.62, 0.4, 29.95], [-4.58, 2.21, 28.96], [-4.58, 4.88, 28.92], [-6.62, 1.4, 27.73], [-6.62, 3.91, 27.69], [-4.58, 0.45, 26.65], [-4.58, 2.97, 26.61], [-6.63, 4.75, 25.45], [-6.59, 2.17, 25.41], [-4.58, 4.03, 24.35], [-4.58, 1.52, 24.11], [-6.77, 0.34, 23.27], [-6.65, 2.94, 22.74], [-4.58, 3.87, 21.84], [-4.58, 1.03, 21.79], [-6.56, 4.74, 20.67], [-6.42, 1.99, 20.61], [-8.65, 0.36, 35.99], [-8.66, 3.12, 35.98], [-10.69, 1.2, 34.94], [-10.69, 4.01, 35.06], [-8.65, 2.25, 33.81], [-8.65, 4.81, 33.7], [-10.69, 3.04, 32.76], [-10.69, 0.26, 32.51], [-8.65, 1.36, 31.61], [-8.65, 4.0, 31.13], [-10.69, 2.84, 30.33], [-10.69, 0.4, 29.95], [-8.65, 2.21, 28.96], [-8.65, 4.88, 28.92], [-10.69, 1.4, 27.73], [-10.69, 3.91, 27.69], [-8.65, 0.45, 26.65], [-8.65, 2.97, 26.61], [-10.69, 4.78, 25.46], [-10.69, 2.13, 25.43], [-8.68, 3.94, 24.4], [-8.72, 1.59, 23.86], [-10.69, 0.32, 23.22], [-10.69, 2.95, 22.79], [-8.63, 4.24, 21.91], [-8.63, 1.33, 21.31], [-10.69, 4.69, 20.7], [-10.69, 2.24, 20.62]], "largest_force_eV_per_A": 0.043}, "run_times": ["structure search with the learned potential PET-MAD and D3 (148 atoms): 432 s on 16 vCPUs (AMD EPYC).", "r²SCAN+rVV10 relaxation of a slab in our DFT code, 7 runs (64 to 148 atoms): 127 to 592 s each on 16 vCPUs (AMD EPYC, Intel Xeon).", "r²SCAN+rVV10 single point of a slab in our DFT code, 3 runs (148 atoms): 224 to 240 s each on 60 vCPUs (Intel Xeon).", "r²SCAN+rVV10 single point of a slab in our DFT code, 4 runs (64 to 84 atoms): 58 to 122 s each on 16 vCPUs (AMD EPYC)."]}